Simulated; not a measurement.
{"step": "Ru(cyclo[CH2CHCHCHCHCH])(cymene)* → Ru(cymene)* + cyclo[CH2CHCHCHCHCH]*", "abbreviations": {"cymene": "p-cymene, C10H14"}, "face": "Ru(10-11)", "about": "Part of a network of reactions for the thermal atomic layer deposition of Ru on itself. The slab was cut from the crystal at rev-vdW-DF2's lattice (a = 2.711, c = 4.276 Å), and is 6.5 Å thick, with its lowest 50% of atoms held. In rev-vdW-DF2 its surface energy is 10% above that of the lowest face that was tried, (0001). In rev-vdW-DF2's tests of this slab with Cl, CO and an adatom, a finer k-mesh than the energies' moved an energy of adsorption by up to 0.02 eV (1.0%), a wider cell (where the site was the same) by 0.008 eV (0.4%), and more held layers by 0.09 eV (4.8%), where the percentages are of those energies' mean size.", "method": "Plane-wave PAW DFT in our DFT code. rev-vdW-DF2 made the structures and vibrations, from starts that learned potentials proposed, and r²SCAN+rVV10, optB88-vdW and RPBE are single points on those structures. optB88-vdW is close kin to rev-vdW-DF2, so their agreement shows little, and RPBE has no dispersion, so it binds large fragments too weakly. A star marks what is adsorbed. Each fragment is alone in its cell on a clean face, where a film that grows is crowded and rough. Energies are electronic, with no zero-point energy unless they say so. The slab is Ru96, with its lowest 48 atoms held, in a cell of 1.59 nm² by 25 Å, with a dipole correction. Its k-mesh is 2×2 shifted for structures and 2×2 shifted for energies, which are extrapolated from a Gaussian smearing of 0.2 eV. Each energy had a search for lower electronic states. rev-vdW-DF2's also tested for a magnet, and the other methods have spin only where it found one. Wavenumbers are with the slab held still, so by the reduced mass the stretch of a bond to one of its atoms is too low, by up to about half where that atom is much the lighter. Reactants and products are each at their lowest found, and apart, from runs that aren't among those timed here. Atoms count as bonded within 1.22 times the sum of their covalent radii plus 0.1 Å, and hollows of different stacking aren't told apart.", "search": "The learned potential PET-MAD began 32 scans, and refined the lowest, which it also tried at 24 other places. Another learned potential climbed from 32 copies of the lowest tops. A second search began from a low pose of Ru(cyclo[CH2CHCHCHCHCH])(cymene)* that DFT had relaxed. DFT tried 4 of the lowest paths, and a lower one may exist. Moves between sites and conformers are taken to be faster than the step. One calculator jumped between all these structures, which is the likely cause of any warning on its trajectory's energy.", "known_errors": ["Against 15 barriers of small molecules on Ru, Rh, Ir and NiAl, derived from measurements (three are those of functionals that match molecular beams, one of them RPBE), the mean absolute error was 0.41 eV (46% of the mean size) in rev-vdW-DF2, 0.50 (55%) in r²SCAN+rVV10, 0.35 (39%) in optB88-vdW and 0.16 (18%) in RPBE. On average rev-vdW-DF2 put the 7 from the gas 0.56 eV (77%) too low, the 5 splittings on the surface 0.29 eV (31%) too low and the 3 recombinations 0.28 eV (22%) too high. In rev-vdW-DF2, 29 differences between them of over 0.2 eV (0.87 on average) were 58% off, and 86% had the right sign. So rev-vdW-DF2 missed our pass mark (0.2 eV and 25%, with differences under 50% off and 85% right in sign). RPBE met it. Trends between faces are barely tested. No measured case had a halogen, a precursor or a large ligand, or was on Mo or a silicide.", "In all 26 whole reactions that were checked against tabulated enthalpies (of metal halides, carbonyls and RuO₄), all four methods put the way from the gaseous precursor to the film too far uphill, by a mean 1.6 to 1.9 eV a molecule (47% to 57% of the mean size). Their spread doesn't show this error, and how it's shared among the steps is unknown.", "A random 162 steps were searched again on PET-MAD alone, about three times as hard and from another seed. In rev-vdW-DF2 its top was over 0.1 eV lower (about 14% of a typical barrier) in 24, and that much higher in 11. Only 10 of the lower ones were converged saddles that lead to the products, and those were at most 0.5 eV lower.", "As a test of the program alone, VASP made r²SCAN+rVV10 single points on the same structures for 1099 steps of smaller fragments without spin. Its barriers differed from our DFT code's by a mean 0.004 eV (0.6% of their mean size), and by at most 0.03."], "outcome": "On the lowest proposed path DFT couldn't converge this step's saddle, so the barrier is only an estimate, which may be too high or too low. The top is no stationary point: DFT relaxed it with its reacting coordinates held where PET-MAD's path was highest, and with springs on any other bond within the adsorbate that was about to part. ", "reaction_energy_eV": {"rev-vdW-DF2": -0.47, "r²SCAN+rVV10": -0.4, "optB88-vdW": -0.76, "RPBE": -1.51, "range": "1.11 eV, 141% of their mean size (0.36 eV without RPBE)", "signs": "agree"}, "in_rev-vdW-DF2": {"apart": {"Ru(cyclo[CH2CHCHCHCHCH])(cymene)*": "Ru to 4 Ru; C to 1 Ru (×9); C to 2 Ru (×2); H to 1 Ru", "Ru(cymene)*": "Ru to 4 Ru", "cyclo[CH2CHCHCHCHCH]*": "C to 1 Ru (×5)"}, "at_the_top": {"bonds_to_the_slab_Å": {"Ru1–Ru(s)": [2.47, 2.5, 2.53, 2.69], "C6–Ru(s)": [2.16], "C7–Ru(s)": [2.27, 2.5], "C9–Ru(s)": [2.27, 2.45], "C11–Ru(s)": [2.15], "C22–Ru(s)": [2.29], "C24–Ru(s)": [2.5], "C26–Ru(s)": [2.27], "C28–Ru(s)": [2.22, 2.37], "C30–Ru(s)": [2.17], "C35–Ru(s)": [2.13], "C37–Ru(s)": [2.17]}, "own_bonds_Å": {"C2–C6": 1.5, "C6–C7": 1.45, "C7–C9": 1.48, "C9–C11": 1.45, "C11–C12": 1.53, "C12–C14": 1.54, "C12–C18": 1.53, "C11–C22": 1.44, "Ru1–C24": 2.41, "C6–C24": 1.44, "C22–C24": 1.47, "C26–C28": 1.48, "C28–C30": 1.45, "C30–C32": 1.52, "C32–C35": 1.53, "C35–H36": 1.14, "C26–C37": 1.45, "C35–C37": 1.5}, "bader_charge_e": -1.1, "bader_charges_e": {"Ru1": 0.08, "C2": 0.03, "C6": -0.07, "C7": -0.16, "C9": -0.17, "C11": -0.08, "C12": 0.07, "C14": 0.03, "C18": 0.01, "C22": -0.1, "C24": -0.16, "C26": -0.15, "C28": -0.19, "C30": -0.11, "C32": 0.06, "C35": -0.15, "C37": -0.12}, "work_function_eV": {"clean": 5.2, "with_it": 3.88}, "d_band_centre_of_the_bonded_atoms_when_clean_eV": -1.38, "largest_move_of_a_slab_atom_Å": 0.19, "wavenumbers_cm-1": "11 53 71 83 99 116 129 134 140 171 183 192 196 198 216 226 255 263 293 302 318 326 359 372 383 397 412 432 469 473 517 522 535 549 559 636 647 733 749 755 804 808 823 831 839 843 861 876 878 896 912 931 944 954 971 990 992 1005 1011 1015 1053 1060 1073 1092 1096 1098 1127 1141 1161 1173 1202 1220 1230 1259 1260 1263 1304 1311 1325 1341 1342 1348 1349 1364 1371 1401 1410 1422 1423 1428 1430 1443 1451 2476 2551 2559 2650 2794 2810 2810 2828 2853 2899 2919 2937 2956 2961 2992 2995 3001 3007 3020 3040 3059", "structure_Å": "Ru1 0.00 0.00 1.53; C2 1.78 -3.26 3.09; H3 2.04 -4.26 2.72; H4 2.04 -3.22 4.17; H5 0.69 -3.13 3.00; C6 2.53 -2.20 2.33; C7 3.86 -2.44 1.82; H8 4.26 -3.46 2.00; C9 4.86 -1.36 1.80; H10 5.92 -1.70 1.93; C11 4.53 -0.04 2.29; C12 5.51 0.92 2.97; H13 5.62 1.83 2.31; C14 4.96 1.43 4.31; H15 4.78 0.59 4.99; H16 5.68 2.11 4.78; H17 4.02 1.98 4.18; C18 6.90 0.32 3.17; H19 7.56 1.06 3.64; H20 7.36 0.01 2.22; H21 6.86 -0.56 3.84; C22 3.12 0.25 2.23; H23 2.79 1.25 2.50; C24 2.11 -0.82 2.34; H25 1.27 -0.60 3.08; C26 -3.33 3.59 1.72; H27 -4.36 3.70 2.13; C28 -2.51 4.82 1.64; H29 -3.03 5.78 1.96; C30 -1.10 4.74 1.97; H31 -0.64 5.69 2.27; C32 -0.60 3.52 2.71; H33 0.51 3.49 2.70; H34 -0.90 3.61 3.78; C35 -1.19 2.25 2.10; H36 -0.95 1.36 2.77; C37 -2.67 2.32 1.92; H38 -3.27 1.51 2.35; Ru(s) 1.56 0.49 -0.32; Ru(s) -0.27 -1.73 -0.24; Ru(s) -0.42 2.07 0.12; Ru(s) -2.25 -0.09 0.05; Ru(s) 2.33 -2.05 0.18; Ru(s) 4.41 -3.76 -0.24; Ru(s) 6.17 -1.69 -0.25; Ru(s) 4.12 0.05 0.19; Ru(s) -3.05 2.45 -0.22; Ru(s) -1.28 4.58 -0.19; Ru(s) -3.41 6.30 0.02"}}, "notes": ["Whatever has over nine atoms other than H is in a wider cell than the rest. Each energy is taken against its own cell's clean slab.", "Another path has a saddle in rev-vdW-DF2, at +0.74 eV from this top."], "doubts": ["Some of these results are doubtful; see the notes after them."], "notes_on_the_results": {"doubts": ["Ru(cyclo[CH2CHCHCHCHCH])(cymene)* has a ring that lies on the slab, and holds its Ru by only one carbon, so it's well on the way to splitting."]}, "run_times": ["a search for a fragment's poses with the learned potential PET-MAD (134 atoms): 1,847 s on 16 vCPUs (AMD EPYC).", "a search for a step's saddles with the learned potential PET-MAD, 2 runs (134 atoms): 1,552 to 4,901 s each on 16 vCPUs (AMD EPYC, Intel Xeon).", "rev-vdW-DF2 search for a saddle and its ends in our DFT code, with the learned potential PET-MAD choosing the steps, 4 runs (134 atoms): 1,105 to 7,506 s each on 16 vCPUs (AMD EPYC, Intel Xeon).", "rev-vdW-DF2 relaxation of a slab in our DFT code (96 atoms): 107 s on 16 vCPUs (Intel Xeon).", "rev-vdW-DF2 single point on a slab in our DFT code, with a search for lower electronic states, 3 runs (96 to 134 atoms): 45 to 743 s each on 16 vCPUs (AMD EPYC, Intel Xeon).", "r²SCAN+rVV10 single point on a slab in our DFT code, with a search for lower electronic states, 2 runs (96 to 134 atoms): 238 to 422 s each on 16 vCPUs (AMD EPYC, Intel Xeon).", "optB88-vdW single point on a slab in our DFT code, with a search for lower electronic states, 2 runs (96 to 134 atoms): 58 to 77 s each on 16 vCPUs (AMD EPYC).", "RPBE single point on a slab in our DFT code, with a search for lower electronic states, 2 runs (96 to 134 atoms): 39 to 117 s each on 16 vCPUs (AMD EPYC, Intel Xeon).", "searches for saddles and their ends with a learned potential, and not DFT (134 atoms): 37 s on one shared H100.", "rev-vdW-DF2 force constants of an adsorbate by finite differences in our DFT code, 7 runs (134 atoms): 1,135 to 3,514 s each on 16 vCPUs (AMD EPYC, Intel Xeon)."]}